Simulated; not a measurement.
{"formula": "Cs2Li3I5", "space_group": "C2/m", "property": "relaxed structure and formation energy", "method": {"name": "r²SCAN+rVV10", "program": "our DFT code", "known_error": "On compounds with a large volume per atom in our tests, it missed measured formation enthalpies by 0.06 eV per atom and volumes by 1.7% on average. Its competing phases and elements may have used any of our builds. Put on one zero, their energies agreed within 0.13 meV per atom in nine of ten, but about one magnetic run in fifty ended in another state."}, "notes": ["A learned potential took the relaxation's first steps, and DFT finished it. No distortion of lower symmetry was looked for, except any that an order of spins or orbitals brings, so the crystal may be unstable against one.", "The values with spin–orbit coupling rest on a further run, with no atom moved. All the others leave it out. In our tests on six compounds, our DFT code and VASP differed by 0.01 eV per atom on average in the coupling's effect on the formation energy.", "The hull is built from a list of measured and predicted phases of these elements, in the same method. Most of those were relaxed by a learned potential and then loosely by DFT, which in a few left the potential's cell as it was.", "A label such as Li1 counts that element's sites, in the structure's order.", "The formation energy is relative to bcc Cs, bcc Li and solid I₂.", "The gap of a halide in r²SCAN+rVV10 is typically 25 to 35% too narrow, by our tests.", "With spin–orbit coupling a gap in r²SCAN+rVV10 is usually too narrow, so it needn't be nearer the real one than the gap without."], "values": {"formation_energy_eV_per_atom": -1.54, "energy_above_hull_meV_per_atom": 0, "cohesive_energy_eV_per_atom": 2.91, "band_gap_eV": 4.55, "gap_is_direct": true, "least_direct_gap_eV": 4.55, "density_g_per_cm3": 4.04, "volume_Å3_per_atom": 37.85, "magnetic_order": "none", "formation_energy_with_spin_orbit_eV_per_atom": -1.526, "band_gap_with_spin_orbit_eV": 4.29, "least_direct_gap_with_spin_orbit_eV": 4.29, "dimensions_of_bonding": 3, "is_polar": false, "nearest_neighbours_Å": {"Li–I": 2.72, "Cs–I": 3.78}, "neighbours": {"Cs": "8 I at 3.78 to 4.27 Å", "Li1": "6 I (4 at 3.11 and 2 at 3.15 Å) [LiI₆ octahedron, angles 83 to 97°]", "Li2": "4 I (2 at 2.72 and 2 at 2.74 Å) [LiI₄ tetrahedron, angles 105 to 116°]", "I1": "2 Li at 2.72 Å (180° apart) and 4 Cs at 3.78 Å", "I2": "3 Li (2 at 2.74 and 1 at 3.15 Å, the nearest two 116° apart) and 3 Cs (2 at 3.85 and 1 at 4.27 Å)", "I3": "3 Li (1 at 2.72 and 2 at 3.11 Å) and 3 Cs (1 at 3.82 and 2 at 3.93 Å)"}, "shortest_distances_of_other_pairs_Å": {"Li–Li": 3.72}, "lowest_mixture_of_other_formulas": [{"formula": "Cs3Li2I5", "space_group": "C2/m", "share_of_atoms": 0.667, "formation_energy_eV_per_atom": -1.628, "structure_is_from": "the Materials Project"}, {"formula": "LiI", "space_group": "Fm-3m", "share_of_atoms": 0.333, "formation_energy_eV_per_atom": -1.365, "structure_is_from": "the Materials Project"}], "energy_above_that_mixture_meV_per_atom": 0}, "structure": {"cell": {"a": 16.652, "b": 4.653, "c": 10.834, "beta": 115.58}, "sites": [["Cs", "4i", 0.1841, 0, 0.7256], ["Li", "2a", 0, 0, 0], ["Li", "4i", 0.4489, 0, 0.7071], ["I", "2d", 0, 0.5, 0.5], ["I", "4i", 0.1418, 0, 0.3079], ["I", "4i", 0.3972, 0, 0.0588]], "relaxed_in": "r²SCAN+rVV10", "before_relaxation": {"source": "a calculated one from the Materials Project", "space_group": "C2/m", "cell": {"a": 16.831, "b": 4.718, "c": 10.989, "beta": 115.51}, "sites": [["Cs", "4i", 0.1845, 0, 0.7272], ["Li", "2a", 0, 0, 0], ["Li", "4i", 0.4489, 0, 0.7067], ["I", "2d", 0, 0.5, 0.5], ["I", "4i", 0.1392, 0, 0.3024], ["I", "4i", 0.3991, 0, 0.0616]]}}, "notes_on_the_results": {"notes": ["Through its 6 I, Li1 shares edges with 6 Li. Through its 4 I, Li2 shares edges with 2 Li, and corners with 3 Li (Li–I–Li 116 to 180°). That count leaves out Cs.", "No other structure of this formula was found to lie lower.", "The relaxed crystal is itself among the listed phases, one from the Materials Project, and the Materials Project or the COD lists a sample in its space group.", "No moments survive from a start with parallel spins.", "The band gap is direct, at Γ."]}, "run_times": {"relaxation_and_ground_state": ["Our DFT code, r²SCAN+rVV10 single point, 2 runs (10 atoms): 10 s (24 k-points) and 15 s (30 k-points, spin-polarised) on 4 vCPUs (AMD EPYC).", "Our DFT code, r²SCAN+rVV10 relaxation, 2 runs (10 atoms): 10 s (108 k-points, 2 steps) and 13 s (30 k-points, 6 steps) on 16 vCPUs (AMD EPYC).", "Our DFT code, r²SCAN+rVV10 single point with band energies (10 atoms, 30 k-points, bands at 63 k-points): 8 s on 16 vCPUs (AMD EPYC).", "Our DFT code, r²SCAN+rVV10 single point with band energies (10 atoms, 30 k-points, bands at 10 k-points): 9 s on 4 vCPUs (AMD EPYC).", "Our DFT code, r²SCAN+rVV10+SOC single point with band energies, 2 runs (10 atoms, 24 k-points): 9 s (bands at 11 k-points) and 13 s (with a search for the band edges over many further k-points) on 16 vCPUs (AMD EPYC).", "Together these used 16 vCPU-minutes."]}}